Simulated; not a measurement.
{"case": "As in place of Si at the interface of C54-TiSi₂(010) on Si(001)", "method": "The results below are calculated by density functional theory, and not measured. Each follows the name of its functional. The learned potential PET-MAD relaxed 284 starting structures. From its lowest, undistorted sites and displacements of the best, r²SCAN in our DFT code (PAW, 500 eV, Gaussian smearing of 0.1 eV) relaxed 21 to 0.02 eV/Å on a shifted 3×3 k-mesh, and gave the listed sites' values on 5×5. The slab has a dipole correction. Its two ends are held, at the distance that PET-MAD's relaxation or else the clean cell gave, unless r²SCAN's stress across it was over 0.3 GPa and so reset that. HSE06, also in our DFT code, ran on the whole cell at r²SCAN's structures. Its value is its difference from r²SCAN on 3×3, added to r²SCAN's. Taking that on 2×2 instead moves the energies and shifts that are given by up to 0.03 eV. For 5 of HSE06's sites our DFT code warned that a state with a gap or unpaired electrons might lie lower, which wasn't pursued. Band edges are the bulk crystal's in the same functional, placed in the cell by the potential at its atoms. For the lower density, only each region's lowest site, and any undistorted rival of a distorted one, were relaxed again by r²SCAN in a wider cell, with spin where they had it and values on 3×3. The meshes leave a change of under about 0.03 eV between the densities unresolved. A site has spin only where a moment is given. Nothing has spin–orbit coupling.", "check_against_measurements": "This method failed its check against measurements: r²SCAN missed 14 segregation and partition energies at silicides and germanides by 0.46 eV (root mean square), against 0.28 eV for guessing zero, though nearly all of those rest on one study each and about half weren't at equilibrium. Its shifts at the lowest site missed 22 measured changes in the effective barrier, mostly at unknown densities of dopant, by 0.26 eV, against 0.29 eV for guessing no change, and had the right sign for only 11 of the 15 that were 0.1 eV or more. No measurement tested the segregation energy from the semiconductor's interior, which site is lowest, the barriers themselves, or any value in HSE06 or at the lower density.", "numerical_checks": "In 24 cases at contacts, r²SCAN single points in VASP came within 0.08 eV of our DFT code's for one segregation energy each and any shift, and a finer k-mesh moved those by up to 0.04 eV. A longer search found no lower site for that energy but for a form of Se in Si that only a dense sheet can take. A slab thinner by a fifth moved four dopants' energies at one contact by up to 0.07 eV from the semiconductor's interior and 0.13 eV from the metal's.", "limits": "This is one ordered interface at 0 K, with one dopant atom in each cell. It has no steps, dislocations, vacancies, clusters or second phases, which can dominate a real sample, and nothing tests whether so much of the dopant would dissolve.", "interface": "Calculated figures here are r²SCAN's, unless another method is named. C54-TiSi₂ (space group Fddd, with a = 8.23, b = 4.78 and c = 8.52 Å before straining) is laid with its (010) face on Si(001), and its [1 0 0] direction along the semiconductor's [3 1 0]. The semiconductor has r²SCAN's own lattice, and the contact is strained to fit it, by +4.6% along that direction and +1.0% across it. That leaves it under a mean tension of 5.6 GPa, which a relaxed film lacks. That stress lowers a dopant's energy inside the contact by about 0.17 eV for each 5 Å³ that it adds, and does the opposite for one that shrinks the crystal. This orientation was picked because it fits a small cell, and needn't be the one in which a real film grows. The Si ends in a plane of 5 Si, with 1 bond between those atoms. The next plane has 1 Ti, and the one over it 4 Si and 2 Ti. The bonds from the semiconductor to the contact, up to 1.2 times the sum of the covalent radii, are 18 Si–Ti of 2.52 to 3.15 Å and 6 Si–Si of 2.41 to 2.45 Å. The slab has 29 Å of the semiconductor under 17 Å of the contact. The contact's far face is held on the strained crystal's sites, and is bare. The clean slab is calculated without spin, though r²SCAN would give that face moments of up to 0.5 μB an atom. Hydrogen closes every bond of the semiconductor's far face. The learned potential PET-MAD searched over where each crystal ends and how the two lie, with single atoms of Ti and Si added or removed, and r²SCAN relaxed 10 of its lowest structures. The lowest of those was taken. Short anneals with that potential then found no lower arrangement of the same atoms. The search may have missed a lower structure, and kept only abrupt ones, so any mixing or further reaction of the two crystals is left out. The structure wasn't compared with a measured one.", "definitions": "The segregation energy is that of the cell with As on the lowest site found at the interface, less that with it on the lowest found in one side's interior, both in place of Si. It is negative where the dopant prefers the interface, which reaches from about 3.4 Å under the boundary to 4.2 Å over it. The boundary is the height at which Si, below, meets C54-TiSi₂. The energies in sites count from that lowest site at the interface. Every cell is neutral and has one dopant, so in an interior too the dopants form a sheet. Its carriers can pass to the other side, 1 to 2 nm away, so that reference isn't a bulk crystal's at a set Fermi level. The shift is the doped cell's barrier for electrons less the clean cell's, from the electrostatic potential at the deep atoms of each side, so that it includes any band bending in the first 1 to 2 nm. The barrier for holes changes by as much the other way. A barrier lies between the Fermi level and a band edge of bulk Si, and is negative where the Fermi level is in that band. As was also tried in place of Ti or as an interstitial, with DFT only where the potential put that near the lowest. Sites that replace different atoms are compared at the chemical potentials that the crystals Si and TiSi₂ set.", "warnings": ["In r²SCAN the fit leaves C54-TiSi₂ under a mean tension of 5.6 GPa, which can move a misfitting dopant's energy there by tenths of an eV from a relaxed film's."], "dopant_density_in_1e14_per_cm2": 1.35, "segregation_energy_eV": {"from the interior of Si": {"r2SCAN": -0.93, "HSE06": -1.03}, "from the interior of C54-TiSi₂": {"r2SCAN": -0.23, "HSE06": -0.22}}, "electron_barrier_shift_eV": {"r2SCAN": 0.0, "HSE06": 0.0}, "lowest_site_at_the_interface": {"relaxed_in": "r2SCAN", "place": "the second atomic layer of C54-TiSi₂", "sort": "in place of Si", "height_over_the_boundary_A": 1.1, "neighbours": "3 Si at 2.43 to 2.77 Å and 3 Ti at 2.60 to 2.79 Å", "replaces_atom": 139}, "partition_energy_eV": {"inside C54-TiSi₂ less inside Si": {"r2SCAN": -0.7, "HSE06": -0.81}}, "barriers_eV": {"r2SCAN": {"clean": {"for electrons": 0.27, "for holes": 0.51}, "doped": {"for electrons": 0.27, "for holes": 0.51}}, "HSE06": {"clean": {"for electrons": 0.38, "for holes": 0.77}, "doped": {"for electrons": 0.38, "for holes": 0.77}}}, "at_a_lower_density_in_r2SCAN": {"dopant_density_in_1e14_per_cm2": 0.67, "segregation_energy_eV": {"from the interior of Si": -0.9, "from the interior of C54-TiSi₂": -0.23}, "electron_barrier_shift_eV": 0.01, "neighbours_at_the_interface": "2 Si at 2.43 to 2.56 Å and 3 Ti at 2.60 to 2.78 Å"}, "sites": [{"relaxed_in": "r2SCAN", "place": "the interior of Si", "sort": "in place of Si", "height_over_the_boundary_A": -15.0, "neighbours": "4 Si at 2.43 Å", "replaces_atom": 53, "counts_as_the_interface": false, "energy_eV": {"r2SCAN": 0.93, "HSE06": 1.03}, "raises_the_upper_ends_levels_against_the_lowers_by_eV": {"r2SCAN": 0.35}}, {"relaxed_in": "r2SCAN", "place": "the seventh atomic layer of Si", "sort": "in place of Si", "height_over_the_boundary_A": -8.2, "neighbours": "4 Si at 2.42 to 2.43 Å", "replaces_atom": 67, "counts_as_the_interface": false, "energy_eV": {"r2SCAN": 0.83}, "raises_the_upper_ends_levels_against_the_lowers_by_eV": {"r2SCAN": 0.31}}, {"relaxed_in": "r2SCAN", "place": "the third atomic layer of Si", "sort": "in place of Si", "height_over_the_boundary_A": -2.8, "neighbours": "3 Si at 2.39 to 2.40 Å and 1 Ti at 2.72 Å", "replaces_atom": 108, "largest_move_of_another_atom_A": 0.9, "counts_as_the_interface": true, "energy_eV": {"r2SCAN": 0.18, "HSE06": 0.14}, "electron_barrier_shift_eV": {"r2SCAN": -0.1, "HSE06": -0.11}}, {"relaxed_in": "r2SCAN", "place": "the first atomic layer of Si", "sort": "in place of Si", "height_over_the_boundary_A": -0.3, "neighbours": "4 Si at 2.35 to 3.06 Å and 2 Ti at 2.65 to 3.18 Å", "replaces_atom": 115, "counts_as_the_interface": true, "energy_eV": {"r2SCAN": 0.14, "HSE06": 0.15}, "electron_barrier_shift_eV": {"r2SCAN": -0.08, "HSE06": -0.1}}, {"relaxed_in": "r2SCAN", "place": "the second atomic layer of C54-TiSi₂", "sort": "in place of Si", "height_over_the_boundary_A": 1.1, "neighbours": "3 Si at 2.43 to 2.77 Å and 3 Ti at 2.60 to 2.79 Å", "replaces_atom": 139, "counts_as_the_interface": true, "energy_eV": {"r2SCAN": 0.0, "HSE06": 0.0}, "electron_barrier_shift_eV": {"r2SCAN": 0.0, "HSE06": 0.0}}, {"relaxed_in": "r2SCAN", "place": "the third atomic layer of C54-TiSi₂", "sort": "in place of Si", "height_over_the_boundary_A": 2.4, "neighbours": "4 Ti at 2.51 to 2.78 Å and 2 Si at 2.62 to 2.69 Å", "replaces_atom": 141, "counts_as_the_interface": true, "energy_eV": {"r2SCAN": 0.18}, "electron_barrier_shift_eV": {"r2SCAN": 0.01}}, {"relaxed_in": "r2SCAN", "place": "the interior of C54-TiSi₂", "sort": "in place of Si", "height_over_the_boundary_A": 7.2, "neighbours": "5 Ti at 2.55 to 2.91 Å and 3 Si at 2.58 to 2.82 Å", "replaces_atom": 180, "counts_as_the_interface": false, "energy_eV": {"r2SCAN": 0.28}}, {"relaxed_in": "r2SCAN", "place": "the interior of C54-TiSi₂", "sort": "in place of Si", "height_over_the_boundary_A": 9.6, "neighbours": "5 Ti at 2.56 to 2.90 Å and 3 Si at 2.62 to 2.84 Å", "replaces_atom": 159, "counts_as_the_interface": false, "energy_eV": {"r2SCAN": 0.23, "HSE06": 0.22}}], "change_in_an_electrons_potential_energy": {"about": "In r²SCAN, with the dopant on that lowest site: the median over the other atoms in slices of 4 Å, against the deep atoms of Si.", "height_over_the_boundary_A": [-29, -26, -22, -18, -14, -10, -6, -2, 2, 6, 10, 14, 17], "eV": [0.0, 0.0, 0.0, 0.0, 0.0, 0.0, 0.0, 0.0, -0.02, -0.01, 0.0, 0.0, 0.0]}, "structures": {"about": "Cartesian positions in Å, both relaxed in r²SCAN. The doped one has the lowest site at the interface, and began from PET-MAD's relaxed structure. Atoms count from 1.", "cell": [[3.8496, 7.6993, 0.0], [-7.6993, 3.8496, 0.0], [0.0, 0.0, 59.586]], "boundary_z": 36.43, "held_atoms": [1, 2, 9, 10, 17, 18, 25, 26, 33, 34, 41, 42, 43, 44, 45, 46, 47, 48, 49, 50, 173, 174, 175, 176, 177, 178, 200, 201, 202, 203, 204, 205], "clean": ["Si -3.531 3.839 7.873", "Si -3.879 5.763 9.159", "Si -1.948 1.913 10.519", "Si -1.911 3.838 11.879", "Si -3.836 11.537 13.239", "Si 0.011 1.913 14.600", "Si -1.914 9.612 15.961", "Si -5.763 3.837 17.322", "Si -3.531 7.689 7.875", "Si -3.879 9.614 9.160", "Si -1.949 5.763 10.519", "Si -1.911 7.688 11.878", "Si 0.014 3.838 13.239", "Si 0.011 5.762 14.600", "Si -5.763 5.762 15.961", "Si -5.763 7.687 17.322", "Si -7.380 3.839 7.875", "Si -0.028 1.913 9.161", "Si -1.948 9.613 10.519", "Si -5.760 3.838 11.879", "Si 0.014 7.687 13.239", "Si 0.011 9.612 14.600", "Si 1.936 5.762 15.961", "Si 1.936 7.686 17.322", "Si 0.321 3.838 7.875", "Si -0.029 5.763 9.159", "Si -5.798 5.763 10.520", "Si -5.761 7.688 11.879", "Si -3.836 3.838 13.240", "Si -3.839 5.763 14.600", "Si -1.914 1.912 15.961", "Si -1.913 3.837 17.321", "Si 0.317 7.688 7.872", "Si -0.027 9.613 9.159", "Si 1.900 5.764 10.519", "Si 1.938 7.688 11.879", "Si -3.836 7.688 13.239", "Si -3.838 9.612 14.600", "Si -1.914 5.762 15.961", "Si -1.913 7.687 17.322", "H -2.058 3.840 7.670", "H -4.098 3.837 6.500", "H -4.095 7.688 6.501", "H -2.058 7.689 7.674", "H -5.907 3.838 7.671", "H 3.602 7.690 6.502", "H -0.246 3.837 6.502", "H 1.794 3.838 7.672", "H 1.790 7.686 7.668", "H -0.251 7.690 6.500", "Si 0.012 7.686 18.684", "Si 0.012 9.612 20.044", "Si 1.936 5.760 21.405", "Si 1.936 7.684 22.766", "Si -3.835 7.686 24.127", "Si -3.837 9.610 25.489", "Si -1.905 5.751 26.850", "Si -1.908 7.671 28.208", "Si 0.021 3.839 29.586", "Si -3.837 3.837 18.683", "Si -3.837 5.761 20.044", "Si -1.913 1.911 21.406", "Si -1.912 3.836 22.767", "Si -3.840 11.534 24.127", "Si 0.008 1.909 25.487", "Si -1.916 9.605 26.854", "Si -5.755 3.841 28.201", "Si 0.012 7.683 29.579", "Si -3.838 7.686 18.683", "Si -3.838 9.611 20.044", "Si -1.913 5.761 21.406", "Si -1.911 7.687 22.766", "Si 0.015 3.834 24.127", "Si 0.018 5.758 25.489", "Si -5.761 5.760 26.838", "Si -5.768 7.680 28.202", "Si -3.844 3.828 29.583", "Si -3.838 11.536 18.683", "Si 0.012 1.912 20.044", "Si -1.912 9.611 21.405", "Si -5.764 3.837 22.766", "Si 0.012 7.685 24.130", "Si 0.008 9.612 25.489", "Si 1.941 5.765 26.854", "Si 1.934 7.698 28.210", "Si -3.843 7.651 29.551", "Si 0.011 3.836 18.683", "Si 0.012 5.761 20.044", "Si -5.762 5.761 21.404", "Si -5.760 7.684 22.766", "Si -3.839 3.836 24.126", "Si -3.831 5.761 25.487", "Si -1.919 1.918 26.850", "Si -1.911 3.834 28.227", "Si -7.679 3.871 29.552", "Si 0.011 5.763 30.950", "Si -5.757 5.755 32.384", "Si -5.655 7.774 33.661", "Si -3.944 3.662 35.020", "Si -4.582 5.644 36.228", "Si 0.014 9.603 30.949", "Si 1.999 5.780 32.226", "Si 2.007 7.657 33.621", "Si -3.801 7.712 35.158", "Si -3.839 9.612 36.748", "Si -3.857 5.744 30.957", "Si -1.898 1.907 32.310", "Si -1.922 3.835 33.662", "Si 3.833 7.658 35.160", "Si 0.685 2.072 36.230", "Si -3.834 9.611 30.833", "Si -1.931 5.760 32.307", "Si -1.978 7.708 33.617", "Si 0.112 4.029 34.951", "Si -0.353 5.997 36.362", "Si 0.034 1.926 30.965", "Si -1.970 9.592 32.232", "Si -5.851 3.742 33.677", "Si 0.014 7.683 34.804", "Si 0.394 9.356 36.374", "Ti -2.752 6.849 37.665", "Ti -5.762 5.777 38.760", "Si 1.625 6.012 37.725", "Si -0.051 3.373 38.125", "Si -2.544 2.439 38.929", "Si -1.269 5.300 38.936", "Ti -4.808 2.893 40.024", "Ti -3.836 9.631 41.186", "Si -0.351 2.052 40.127", "Si 2.253 7.442 40.070", "Si -0.561 6.504 41.273", "Si 0.587 8.920 41.274", "Ti -2.869 6.760 42.425", "Si 1.619 6.043 42.448", "Si 0.325 3.584 42.434", "Ti -1.080 0.867 37.678", "Ti 0.019 7.718 38.804", "Si -3.754 4.366 38.090", "Si -1.603 9.394 37.723", "Si -4.512 8.205 38.916", "Si -3.165 11.054 38.918", "Ti 0.992 4.835 40.039", "Ti -1.911 3.861 41.201", "Si -2.228 7.977 40.060", "Si -3.476 5.657 40.122", "Si -6.337 4.548 41.267", "Si -5.185 7.016 41.266", "Ti -0.953 0.960 42.428", "Si -4.145 4.136 42.434", "Si -1.593 9.377 42.445", "Ti -1.884 3.823 36.472", "Ti -5.761 5.784 43.600", "Si -2.524 2.618 43.611", "Si -1.297 5.104 43.611", "Ti -4.798 2.901 44.789", "Ti -3.836 9.634 45.983", "Si -0.323 2.212 44.799", "Si 2.271 7.431 44.808", "Si -0.603 6.457 45.992", "Si 0.631 8.962 45.993", "Ti -2.872 6.744 47.177", "Ti -5.760 5.784 48.353", "Si 1.600 6.068 47.183", "Si 0.354 3.576 47.178", "Si -2.526 2.635 48.361", "Si -1.295 5.084 48.361", "Ti -4.799 2.898 49.555", "Ti -3.835 9.633 50.735", "Si -0.326 2.189 49.562", "Si 2.277 7.450 49.563", "Si -0.602 6.476 50.767", "Si 0.631 8.942 50.768", "Ti -2.873 6.745 51.897", "Ti -5.760 5.783 53.086", "Si 1.596 6.060 51.897", "Si 0.357 3.582 51.898", "Si -2.529 2.619 53.086", "Si -1.290 5.097 53.085", "Ti 0.013 7.712 43.602", "Si -4.449 8.388 43.618", "Si -3.224 10.879 43.618", "Ti 0.976 4.818 44.790", "Ti -1.911 3.860 45.987", "Si -2.244 7.988 44.808", "Si -3.498 5.507 44.798", "Si -6.380 4.536 45.990", "Si -5.141 7.033 45.989", "Ti -0.950 0.975 47.177", "Ti 0.014 7.709 48.352", "Si -4.176 4.143 47.178", "Si -1.573 9.350 47.183", "Si -4.449 8.405 48.363", "Si -3.222 10.862 48.363", "Ti 0.977 4.819 49.555", "Ti -1.911 3.859 50.736", "Si -2.249 7.967 49.563", "Si -3.495 5.529 49.562", "Si -6.375 4.555 50.769", "Si -5.145 7.012 50.770", "Ti -0.948 0.971 51.897", "Ti 0.014 7.708 53.086", "Si -4.179 4.135 51.897", "Si -1.568 9.356 51.898", "Si -4.454 8.393 53.086", "Si -3.215 10.872 53.085"], "doped": ["Si -3.531 3.839 7.862", "Si -3.879 5.763 9.149", "Si -1.948 1.917 10.509", "Si -1.909 3.843 11.868", "Si -3.833 11.545 13.229", "Si 0.016 1.922 14.590", "Si -1.909 9.625 15.952", "Si -5.756 3.851 17.313", "Si -3.531 7.689 7.864", "Si -3.879 9.614 9.149", "Si -1.949 5.767 10.508", "Si -1.909 7.693 11.868", "Si 0.017 3.846 13.229", "Si 0.015 5.772 14.590", "Si -5.758 5.775 15.952", "Si -5.756 7.701 17.313", "Si -7.380 3.839 7.864", "Si -0.028 1.913 9.150", "Si -1.948 9.617 10.508", "Si -5.758 3.843 11.869", "Si 0.016 7.696 13.229", "Si 0.016 9.622 14.590", "Si 1.941 5.775 15.952", "Si 1.943 7.701 17.313", "Si 0.321 3.838 7.864", "Si -0.029 5.763 9.148", "Si -5.798 5.767 10.510", "Si -5.759 7.693 11.868", "Si -3.833 3.846 13.229", "Si -3.834 5.772 14.590", "Si -1.909 1.925 15.951", "Si -1.907 3.851 17.312", "Si 0.317 7.688 7.861", "Si -0.027 9.613 9.148", "Si 1.900 5.768 10.508", "Si 1.941 7.693 11.869", "Si -3.833 7.696 13.229", "Si -3.834 9.622 14.590", "Si -1.909 5.775 15.951", "Si -1.906 7.701 17.313", "H -2.058 3.840 7.659", "H -4.098 3.837 6.490", "H -4.095 7.688 6.490", "H -2.058 7.689 7.664", "H -5.907 3.838 7.660", "H 3.602 7.690 6.492", "H -0.246 3.837 6.492", "H 1.794 3.838 7.661", "H 1.790 7.686 7.657", "H -0.251 7.690 6.489", "Si 0.019 7.704 18.675", "Si 0.021 9.631 20.036", "Si 1.946 5.782 21.397", "Si 1.947 7.708 22.758", "Si -3.823 7.713 24.119", "Si -3.823 9.638 25.482", "Si -1.890 5.783 26.842", "Si -1.891 7.702 28.204", "Si 0.036 3.878 29.577", "Si -3.830 3.854 18.674", "Si -3.828 5.780 20.035", "Si -1.903 1.934 21.398", "Si -1.902 3.860 22.760", "Si -3.828 11.561 24.119", "Si 0.020 1.938 25.479", "Si -1.901 9.635 26.847", "Si -5.739 3.872 28.194", "Si 0.031 7.723 29.574", "Si -3.831 7.704 18.674", "Si -3.829 9.630 20.036", "Si -1.904 5.783 21.398", "Si -1.900 7.710 22.758", "Si 0.026 3.862 24.118", "Si 0.032 5.785 25.482", "Si -5.750 5.791 26.831", "Si -5.752 7.711 28.196", "Si -3.830 3.872 29.581", "Si -3.831 11.554 18.674", "Si 0.020 1.931 20.035", "Si -1.903 9.634 21.397", "Si -5.753 3.862 22.758", "Si 0.024 7.711 24.122", "Si 0.020 9.640 25.481", "Si 1.956 5.796 26.847", "Si 1.949 7.732 28.201", "Si -3.826 7.677 29.547", "Si 0.018 3.854 18.674", "Si 0.020 5.780 20.036", "Si -5.753 5.783 21.395", "Si -5.749 7.708 22.757", "Si -3.828 3.864 24.119", "Si -3.819 5.790 25.480", "Si -1.907 1.952 26.842", "Si -1.898 3.869 28.221", "Si -7.664 3.902 29.543", "Si 0.027 5.804 30.942", "Si -5.750 5.806 32.398", "Si -5.666 7.822 33.703", "Si -3.880 3.647 34.888", "Si -4.397 5.608 36.235", "Si 0.033 9.649 30.942", "Si 2.012 5.797 32.219", "Si 2.029 7.692 33.577", "Si -3.790 7.791 35.179", "Si -3.916 9.686 36.783", "Si -3.842 5.780 30.973", "Si -1.867 1.951 32.288", "Si -1.849 3.870 33.655", "Si 3.817 7.708 35.155", "Si 0.901 2.014 36.227", "Si -3.823 9.639 30.821", "Si -1.904 5.807 32.314", "Si -1.978 7.773 33.615", "Si 0.142 4.012 35.092", "Si -0.392 6.089 36.355", "Si 0.061 1.961 30.949", "Si -1.958 9.637 32.213", "Si -5.858 3.779 33.669", "Si 0.037 7.722 34.759", "Si 0.572 9.372 36.296", "Ti -2.725 6.882 37.679", "Ti -5.757 5.782 38.766", "Si 1.576 6.029 37.712", "Si -0.039 3.342 38.001", "Si -2.520 2.400 38.936", "Si -1.300 5.237 38.919", "Ti -4.836 2.839 40.001", "Ti -3.841 9.633 41.187", "Si -0.325 2.089 40.108", "Si 2.228 7.416 40.057", "Si -0.564 6.468 41.286", "Si 0.579 8.906 41.265", "Ti -2.878 6.743 42.435", "Si 1.617 6.029 42.447", "Si 0.312 3.569 42.435", "Ti -1.036 0.842 37.620", "Ti -0.030 7.672 38.817", "Si -3.735 4.354 38.188", "As -1.508 9.393 37.554", "Si -4.498 8.245 38.915", "Si -3.234 11.042 38.962", "Ti 0.970 4.802 40.008", "Ti -1.921 3.839 41.196", "Si -2.246 7.929 40.131", "Si -3.477 5.671 40.159", "Si -6.334 4.540 41.263", "Si -5.199 7.017 41.270", "Ti -0.957 0.947 42.413", "Si -4.153 4.116 42.430", "Si -1.598 9.362 42.449", "Ti -1.984 3.960 36.472", "Ti -5.766 5.771 43.595", "Si -2.527 2.602 43.611", "Si -1.304 5.084 43.614", "Ti -4.803 2.888 44.788", "Ti -3.836 9.625 45.981", "Si -0.327 2.198 44.794", "Si 2.268 7.420 44.805", "Si -0.606 6.444 45.992", "Si 0.626 8.948 45.988", "Ti -2.875 6.735 47.176", "Ti -5.762 5.775 48.351", "Si 1.599 6.059 47.178", "Si 0.352 3.566 47.174", "Si -2.528 2.626 48.359", "Si -1.296 5.076 48.358", "Ti -4.800 2.894 49.554", "Ti -3.836 9.628 50.733", "Si -0.327 2.185 49.560", "Si 2.276 7.445 49.562", "Si -0.603 6.472 50.769", "Si 0.629 8.937 50.767", "Ti -2.873 6.745 51.897", "Ti -5.760 5.783 53.086", "Si 1.596 6.060 51.897", "Si 0.357 3.582 51.898", "Si -2.529 2.619 53.086", "Si -1.290 5.097 53.085", "Ti 0.012 7.694 43.598", "Si -4.452 8.378 43.621", "Si -3.228 10.873 43.616", "Ti 0.972 4.806 44.787", "Ti -1.914 3.846 45.985", "Si -2.246 7.974 44.808", "Si -3.505 5.492 44.799", "Si -6.381 4.527 45.987", "Si -5.145 7.023 45.988", "Ti -0.952 0.964 47.175", "Ti 0.014 7.700 48.349", "Si -4.179 4.132 47.173", "Si -1.574 9.343 47.182", "Si -4.452 8.396 48.360", "Si -3.223 10.856 48.360", "Ti 0.976 4.815 49.553", "Ti -1.911 3.853 50.733", "Si -2.250 7.962 49.561", "Si -3.497 5.521 49.561", "Si -6.376 4.551 50.770", "Si -5.146 7.010 50.769", "Ti -0.948 0.971 51.897", "Ti 0.014 7.708 53.086", "Si -4.179 4.135 51.897", "Si -1.568 9.356 51.898", "Si -4.454 8.393 53.086", "Si -3.215 10.872 53.085"]}, "run_times": ["r²SCAN relaxation in our DFT code, 23 runs (205 atoms): 315 to 1,034 s each on 16 vCPUs (AMD EPYC).", "search of the dopant's sites with the learned potential PET-MAD (205 atoms): 1,275 s on 16 vCPUs (AMD EPYC).", "r²SCAN single point in our DFT code, 21 runs (205 atoms): 86 to 801 s each on 16 vCPUs (AMD EPYC).", "run in our DFT code that needed a larger machine, 3 runs (205 atoms): 515 to 731 s each on 16 vCPUs (AMD EPYC).", "r²SCAN single point in our DFT code, 7 runs (205 to 410 atoms): 261 to 664 s each on 32 vCPUs (AMD EPYC).", "HSE06 single point in our DFT code, 12 runs (205 atoms): 198 to 619 s each on 32 vCPUs (AMD EPYC).", "r²SCAN relaxation in our DFT code, 4 runs (410 atoms): 339 to 669 s each on 32 vCPUs (AMD EPYC).", "r²SCAN band edges of a bulk crystal in our DFT code, 2 runs (2 atoms): 5 s each on 16 vCPUs (AMD EPYC).", "HSE06 band edges of a bulk crystal in our DFT code (2 atoms): 7 s on 16 vCPUs (AMD EPYC)."]}